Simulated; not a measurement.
{"formula": "YHf2B6", "space_group": "P6/mmm", "property": "electric field gradients and quadrupole couplings", "method": {"name": "r²SCAN", "program": "dft", "known_error": "In our tests on 74 crystals, 83 quadrupole couplings of various elements lay typically 10% from the measured ones, and within 25% four times in five, though small ones can be far off."}, "notes": ["The gradients are for atoms at rest. Vzz is the tensor's principal value of largest size. A coupling is the size of eQVzz/h, for the isotope's tabulated quadrupole moment Q (Stone, IAEA, INDC(NDS)-0833, 2021).", "Spin–orbit coupling is left out, which can move the gradients at and beside Hf. In our tests it moved some heavy elements' by next to nothing, and Bi's in Bi₂Se₃ by over half."], "caution": "Some of these results are doubtful; see the notes after them.", "structure": {"cell": {"a": 5.527, "c": 3.595}, "sites": [["Y", "1a", 0, 0, 0], ["Hf", "2c", "1/3", "2/3", 0], ["B", "6k", 0.3384, 0, 0.5]], "relaxed_in": "r²SCAN", "starting_structure": "a calculated one from the Alexandria database"}, "values": {"sites": {"Y": {"Vzz_1e21_V_per_m2": 2.07, "asymmetry": 0.0}, "Hf": {"Vzz_1e21_V_per_m2": 10.1, "asymmetry": 0.0, "isotope": "177Hf", "quadrupole_coupling_size_MHz": 820, "highest_NQR_line_MHz": 176}, "B": {"Vzz_1e21_V_per_m2": -0.32, "asymmetry": 0.25, "Vzz_axis": "at right angles to c (towards a neighbouring B)", "isotope": "11B", "quadrupole_coupling_size_MHz": 0.318, "highest_NQR_line_MHz": 0.161}}}, "ground_state": {"method": "r²SCAN", "program": "dft", "energy_above_hull_meV_per_atom": 33, "magnetic_order": "none"}, "notes_on_the_results": {"notes": ["By Löwdin's projections, B's p orbital along the axis of Vzz holds 0.85 electrons, and the two across it 0.87 each on average. These counts move charge from anions to cations, so they compare only between sites with like neighbours, and to about 0.03 electron. In our tests an imbalance of under 0.2 electron followed the gradient poorly.", "At Y and Hf, a coarser mesh of k-points may change the gradient by up to a quarter, or by 0.04 × 10²¹ V/m² where it is small."]}, "run_times": {"this_property": ["r²SCAN single point with electric field gradients (9 atoms, 5,175 k-points): 9 s on 16 vCPUs (AMD EPYC).", "r²SCAN single point with electric field gradients (9 atoms, 2,592 k-points): 19 s on 4 vCPUs (AMD EPYC).", "r²SCAN single point (9 atoms, 1,134 k-points): 14 s on 4 vCPUs (AMD EPYC).", "Together these used 4.6 vCPU-minutes."]}}